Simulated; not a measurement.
{"formula": "Hg2PdNpO6", "space_group": "C2/m", "property": "electric field gradients and quadrupole couplings", "method": {"name": "r²SCAN+U (U = 1 eV on Np)", "program": "dft", "known_error": "These runs use the DFT code's usual PAW data, as the ground state did."}, "notes": ["The gradients are for atoms at rest. Vzz is the tensor's principal value of largest size. A coupling is the size of eQVzz/h, for the isotope's tabulated quadrupole moment Q (Stone, IAEA, INDC(NDS)-0833, 2021). A site's number counts its element's sites in the structure's order.", "Spin–orbit coupling is left out, which can move the gradients at and beside Hg and Np. In our tests it moved some heavy elements' by next to nothing, and Bi's in Bi₂Se₃ by over half.", "We haven't compared a gradient at Hg with measurement, so the known error doesn't cover it.", "The gradients are those of the magnetic state, whose order, uneven filling of the orbitals or slight distortion can give a site a gradient or an asymmetry that the structure's symmetry forbids. Where it makes a site's atoms differ, the largest is given. An NQR line leaves out the hyperfine field of that order, which would split it.", "The remaining notes are on the crystal's structure and ground state.", "The ground state's moments on neptunium are the spins alone, without the orbital moments that spin–orbit coupling brings. The real moments on neptunium, and their order, may be quite different, or they may vanish.", "r²SCAN+U can choose the wrong magnetic order, or give one to a crystal that really has none."], "caution": "The crystal's structure or ground state is in some doubt; see the notes after the results.", "structure": {"cell": {"a": 10.754, "b": 5.7, "c": 4.883, "beta": 111.75}, "sites": [["Hg", "4i", 0.2161, 0, 0.7022], ["Pd", "2a", 0, 0, 0], ["Np", "2d", 0, 0.5, 0.5], ["O", "4i", 0.3343, 0, 0.1651], ["O", "8j", 0.09, 0.2339, 0.3149]], "relaxed_in": "r²SCAN+U (U = 1 eV on Np)", "starting_structure": "a calculated one from the Alexandria database"}, "values": {"sites": {"Hg": {"Vzz_1e21_V_per_m2": -29.6, "asymmetry": 0.71, "Vzz_axis": "towards a neighbouring O", "isotope": "201Hg", "quadrupole_coupling_size_MHz": 277, "highest_NQR_line_MHz": 150}, "Pd": {"Vzz_1e21_V_per_m2": null}, "Np": {"Vzz_1e21_V_per_m2": null}, "O1": {"Vzz_1e21_V_per_m2": 8.22, "asymmetry": 0.03, "isotope": "17O", "quadrupole_coupling_size_MHz": 5.09, "highest_NQR_line_MHz": 1.53}, "O2": {"Vzz_1e21_V_per_m2": 5.14, "asymmetry": 0.73, "isotope": "17O", "quadrupole_coupling_size_MHz": 3.18, "highest_NQR_line_MHz": 0.88}}}, "ground_state": {"method": "r²SCAN+U", "program": "dft", "energy_above_hull_meV_per_atom": 61, "magnetic_order": "antiferromagnetic", "kind_of_order_is_decided_in_this_method": false}, "notes_on_the_results": {"notes": ["In 10²¹ V/m², Vzz comes out as −8.73 (asymmetry 0.16) at Pd. That isn't given as a value, since it's what is left of large parts that cancel, on which our codes have disagreed.", "In 10²¹ V/m², Vzz comes out as +41.7 (asymmetry 0.10) at Np. That isn't given as a value, since the f shell may be partly filled, and this calculation can't be relied on for which of its orbitals are filled.", "The remaining notes are on the crystal's structure and ground state.", "The magnetic order is undecided, since the lowest states are too close to rank with confidence.", "The gap depends on the order: in r²SCAN+U and on the same k-points, another state, with a net moment of 1.0 μB per formula unit, has a gap that is 0.09 eV narrower.", "The electrons with a U may settle in several states, and this is the lowest that a search found in this cell."]}, "run_times": {"this_property": ["r²SCAN+U single point with electric field gradients (20 atoms, 168 k-points, spin-polarised): 36 s on 16 vCPUs (Intel Xeon)."]}}